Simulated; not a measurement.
{"formula": "ZnTe6O13", "space_group": "R-3", "property": "relaxed structure and formation energy", "method": {"name": "r²SCAN", "program": "our DFT code", "known_error": "On oxides and halides in our tests, it missed measured formation enthalpies by 0.07 eV per atom and volumes by 1% on average. Its competing phases and elements may have used any of our builds. Put on one zero, their energies agreed within 0.13 meV per atom in nine of ten, but about one magnetic run in fifty ended in another state."}, "notes": ["A learned potential took the relaxation's first steps, and DFT finished it. No distortion of lower symmetry was looked for, except any that an order of spins or orbitals brings, so the crystal may be unstable against one.", "The values with spin–orbit coupling rest on a further run, with no atom moved. All the others leave it out. In our tests on six compounds, our DFT code and VASP differed by 0.01 eV per atom on average in the coupling's effect on the formation energy.", "The hull is built from a list of measured and predicted phases of these elements, in the same method. Most of those were relaxed by a learned potential and then loosely by DFT, which in a few left the potential's cell as it was.", "A label such as Te1 counts that element's sites, in the structure's order.", "The formation energy is relative to hcp Zn, trigonal Te and O₂ molecules.", "Our list of phases has no other structure of this formula, so none was compared.", "The gap in r²SCAN is typically 20 to 30% too narrow, by our tests."], "structure": {"cell": {"a": 10.197, "c": 19.157}, "sites": [["Zn", "6c", 0, 0, 0.2419], ["Te", "18f", 0.0624, 0.2329, 0.9088], ["Te", "18f", 0.0826, 0.2377, 0.4041], ["O", "6c", 0, 0, 0.4124], ["O", "18f", -0.0009, 0.7478, 0.4476], ["O", "18f", 0.0521, 0.1946, 0.813], ["O", "18f", 0.0548, 0.183, 0.0704], ["O", "18f", 0.0894, 0.8854, 0.3072]], "relaxed_in": "r²SCAN", "before_relaxation": {"source": "a measured one from the Crystallography Open Database", "space_group": "R-3", "cell": {"a": 10.128, "c": 18.948}, "sites": [["Zn", "6c", 0, 0, 0.2425], ["Te", "18f", 0.0618, 0.2334, 0.9094], ["Te", "18f", 0.0814, 0.2376, 0.4047], ["O", "6c", 0, 0, 0.4132], ["O", "18f", 0.0007, 0.7491, 0.4489], ["O", "18f", 0.051, 0.1948, 0.8132], ["O", "18f", 0.0545, 0.1841, 0.069], ["O", "18f", 0.0884, 0.8845, 0.3074]]}}, "values": {"formation_energy_eV_per_atom": -1.121, "energy_above_hull_meV_per_atom": 8, "cohesive_energy_eV_per_atom": 3.72, "band_gap_eV": 3.5, "gap_is_direct": false, "least_direct_gap_eV": 3.55, "density_g_per_cm3": 6.0, "volume_Å3_per_atom": 14.38, "magnetic_order": "none", "formation_energy_with_spin_orbit_eV_per_atom": -1.103, "band_gap_with_spin_orbit_eV": 3.44, "least_direct_gap_with_spin_orbit_eV": 3.47, "dimensions_of_bonding": 3, "is_polar": false, "nearest_neighbours_Å": {"Te–O": 1.86, "Zn–O": 2.07}, "neighbours": {"Zn": "6 O (3 at 2.07 and 3 at 2.20 Å) [ZnO₆ octahedron, angles 76 to 99°]", "Te1 and Te2": "4 O at 1.86 to 2.21 Å", "O1": "3 Te at 2.14 Å", "O2": "2 Te at 1.86 and 2.21 Å (131° apart)", "O3": "1 Te at 1.87 Å and 1 Zn at 2.07 Å (Te–O–Zn 131°)", "O4": "2 Te at 1.93 and 2.03 Å (138° apart)", "O5": "2 Te at 1.95 and 2.18 Å and 1 Zn at 2.20 Å"}, "lowest_mixture_of_other_formulas": [{"formula": "TeO2", "space_group": "P4_32_12", "share_of_atoms": 0.675, "formation_energy_eV_per_atom": -1.056, "structure_is_from": "the Materials Project"}, {"formula": "Zn2Te3O8", "space_group": "C2/c", "share_of_atoms": 0.325, "formation_energy_eV_per_atom": -1.279, "structure_is_from": "the Materials Project"}], "energy_above_that_mixture_meV_per_atom": 8}, "measured": ["Measured at 86 K: a = 10.128 Å and c = 18.948 Å (Nawash et al., Acta Crystallographica C, 2007; COD 2016100). The relaxed volume is 2.5% larger. In the measured cell, the relaxed fractional coordinates put every atom within 0.03 Å of its measured place.", "Measured: volume 14.03 Å³/atom (86 K, diffraction)."], "notes_on_the_results": {"notes": ["Through its 6 O, Zn shares corners with 9 Te. Through its 4 O, Te1 shares corners with 1 Zn and 3 Te (Te–O–Te 131 to 138°). Through its 4 O, Te2 shares an edge with 1 Te, and corners with 2 Zn and 3 Te (Te–O–Te 119 to 131°).", "The relaxed crystal is itself among the listed phases, one from the Materials Project, and the Materials Project or the COD lists a sample in its space group.", "No moments survive from a start with parallel spins.", "The band gap is indirect, from a point near k = (0.39, 0.22, 0.47) to the zone-boundary point k = (0, 0, 1.5). The least direct gap lies at a point near k = (0.57, −0.3, 0.57). Here k is in the reciprocal axes of the conventional cell."]}, "run_times": {"relaxation_and_ground_state": ["The learned potential PET-MAD, first guess at the structure, which DFT may not use (40 atoms): 14 s on 4 vCPUs (AMD EPYC).", "Our DFT code, r²SCAN single point, 2 runs (40 atoms): 12 s (3×3×3 k-mesh, spin-polarised) and 12 s (81 k-points) on 16 vCPUs (AMD EPYC).", "Our DFT code, r²SCAN single point (40 atoms, 16 k-points): 16 s on 4 vCPUs (AMD EPYC).", "Our DFT code, r²SCAN relaxation (40 atoms, 3×3×3 k-mesh, 10 steps): 15 s on 16 vCPUs (AMD EPYC).", "Our DFT code, r²SCAN single point with band energies, 4 runs (40 atoms, 3×3×3 k-mesh): from 15 s (bands at 19 k-points) to 28 s (bands at 64 k-points) on 16 vCPUs (AMD EPYC), summing to 79 s.", "Our DFT code, r²SCAN+SOC single point with band energies (40 atoms, 16 k-points, bands at 11 k-points): 28 s on 16 vCPUs (AMD EPYC).", "Together these used 41 vCPU-minutes."]}}